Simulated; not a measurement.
{"material": "amorphous Si₀.₈Hf₀.₂O₂ on InAs", "family": "amorphous insulators on silicon, germanium and other cubic channels", "design": {"channel": "InAs", "host": "Si", "guest": "Hf", "share": 0.2, "nitrogen": 0}, "what": "one periodic stack of amorphous Si₀.₈Hf₀.₂O₂ and InAs(001), with two interfaces", "formula": "Hf11In48As40O122Si44", "method": "A stack is periodic, with two abrupt interfaces on InAs(001), and has no native oxide, interlayer, hydrogen or fixed charge. Both of the channel's faces end in In. The insulator has just enough extra anions to take the electrons of the faces' cut bonds. The insulator was melted and quenched between the faces by the learned potential PET-MAD, with every mass set to 25 u, under restraints that keep the channel whole, its back bonds free of anions, the anions apart and the film unpolarised. Then r²SCAN relaxed it for up to about eight steps at one k-point, with the channel's inner planes held, and lined up the two sides by the potentials at their atoms. The insulator's edges are medians over 6 cells of the glass alone, which PET-MAD quenched and r²SCAN relaxed. They are from PBE0 with 1/ε∞ of exact exchange, in one snapshot of PET-MAD's zero-point and 300 K vibrations. The channel's edges are HSE06's at r²SCAN's lattice, with the valence edge raised as spin–orbit coupling raises r²SCAN's. The code is our DFT code, but for the channel's lattice and spin–orbit shift and the glass's ε∞, which are VASP's.", "check_against_measurements": {"summary": "This method failed its check, against internal photoemission from one group on 12 channels and photoemission from seven groups on silicon. Between channels, a change in the insulator's conduction edge over the channel's valence edge was 0.68 eV off (root mean square), where 0.5 was allowed and predicting no change gives 0.70. A change of insulator was 0.69 eV off for electrons, against 0.64, and 0.87 for holes, against 0.92. Without silica, both were about twice as far off as predicting no change. Against internal photoemission, the conduction edges of insulators other than silica lay 0.5 eV too low on silicon, on average, and 0.5 eV too high on germanium. Barriers for holes were 0.7 eV too high on average, and Al₂O₃'s and HfO₂'s on silicon 0.9 to 2.3 eV too high. Nine of the alloy channels weren't compared, SiGe among them. The channel's gap, which the barrier for electrons subtracts, is unchecked, as are the density, the permittivity and the bonds.", "properties": {}}, "caveats": ["The potential feels no long-range field, and it sets where the ions near the interface end up, and so the interface's dipole. Melting eight pairs again in r²SCAN moved their mean barriers by up to 0.7 eV, and the standard errors leave that out.", "A stack has a gap if r²SCAN gives it over 0.3 eV at its one k-point. The others are averaged in, and the mean is unsound if they are the majority.", "By our own rule, a cell is partly crystallised if its cations' strongest Bragg peak is over half a perfect crystal's. Glassy ones have 0.15 to 0.4 of it, and some lie between.", "The hybrid's gaps of these glasses can miss those of real films by about 2 eV either way. Silica's is 9.9 eV against a measured 8.9 (Afanas'ev and Stesmans, 2000)."], "this_stack": {"electron_barrier_ev": 4.726, "hole_barrier_ev": 3.995, "r2scan_gap_at_one_k_point_ev": 1.188}, "mean_of_all_stacks": {"electron_barrier_ev": 4.952, "hole_barrier_ev": 3.768, "percent_with_a_gap": 100.0}, "partly_crystallised": false, "strongest_bragg_peak_of_the_cations": 0.132, "mean_atom_of_the_channel_faces": {"bonds_to_insulator_anions": 2.312, "bonds_to_insulator_cations": 0.188, "bonds_along_the_face": 0.0, "share_with_under_four_bonds": 0.062}, "largest_force_left_ev_angstrom": 0.093, "quench_ps": 13.8, "structure_from_learned_potential": {"lattice_angstrom": [[12.219, 0.0, 0.0], [0.0, 12.219, 0.0], [0.0, 0.0, 33.224]], "sites_fractional": [["In", 0.9844, 0.9989, 0.4444], ["In", 0.2629, 0.2636, 0.4689], ["In", 0.0185, 0.5317, 0.4526], ["In", 0.2406, 0.7435, 0.4465], ["In", 0.5401, 0.0325, 0.4516], ["In", 0.7413, 0.2399, 0.4614], ["In", 0.4703, 0.4803, 0.461], ["In", 0.7743, 0.7411, 0.4645], ["As", 0.1332, 0.3782, 0.416], ["As", 0.3766, 0.1354, 0.4169], ["As", 0.1234, 0.877, 0.4067], ["As", 0.3731, 0.6163, 0.4099], ["As", 0.618, 0.3735, 0.4171], ["As", 0.8598, 0.1324, 0.4074], ["As", 0.6322, 0.8645, 0.4172], ["As", 0.8748, 0.6331, 0.4079], ["In", 0.003, 0.2537, 0.3684], ["In", 0.257, 0.0098, 0.3677], ["In", 0.9993, 0.7503, 0.3631], ["In", 0.2451, 0.4962, 0.3652], ["In", 0.5016, 0.2522, 0.3677], ["In", 0.7425, 0.9925, 0.3664], ["In", 0.503, 0.7517, 0.3682], ["In", 0.744, 0.4969, 0.3684], ["As", 0.125, 0.125, 0.3218], ["As", 0.375, 0.375, 0.3218], ["As", 0.125, 0.625, 0.3218], ["As", 0.375, 0.875, 0.3218], ["As", 0.625, 0.125, 0.3218], ["As", 0.875, 0.375, 0.3218], ["As", 0.625, 0.625, 0.3218], ["As", 0.875, 0.875, 0.3218], ["In", 0.0, 0.0, 0.2758], ["In", 0.25, 0.25, 0.2758], ["In", 0.0, 0.5, 0.2758], ["In", 0.25, 0.75, 0.2758], ["In", 0.5, 0.0, 0.2758], ["In", 0.75, 0.25, 0.2758], ["In", 0.5, 0.5, 0.2758], ["In", 0.75, 0.75, 0.2758], ["As", 0.125, 0.375, 0.2299], ["As", 0.375, 0.125, 0.2299], ["As", 0.125, 0.875, 0.2299], ["As", 0.375, 0.625, 0.2299], ["As", 0.625, 0.375, 0.2299], ["As", 0.875, 0.125, 0.2299], ["As", 0.625, 0.875, 0.2299], ["As", 0.875, 0.625, 0.2299], ["In", 0.0, 0.25, 0.1839], ["In", 0.25, 0.0, 0.1839], ["In", 0.0, 0.75, 0.1839], ["In", 0.25, 0.5, 0.1839], ["In", 0.5, 0.25, 0.1839], ["In", 0.75, 0.0, 0.1839], ["In", 0.5, 0.75, 0.1839], ["In", 0.75, 0.5, 0.1839], ["As", 0.125, 0.125, 0.1379], ["As", 0.375, 0.375, 0.1379], ["As", 0.125, 0.625, 0.1379], ["As", 0.375, 0.875, 0.1379], ["As", 0.625, 0.125, 0.1379], ["As", 0.875, 0.375, 0.1379], ["As", 0.625, 0.625, 0.1379], ["As", 0.875, 0.875, 0.1379], ["In", 0.0107, 0.9899, 0.094], ["In", 0.2579, 0.2442, 0.0934], ["In", 0.0036, 0.4954, 0.09], ["In", 0.2527, 0.747, 0.0902], ["In", 0.5037, 0.9975, 0.0935], ["In", 0.7443, 0.2642, 0.0912], ["In", 0.5029, 0.4957, 0.0902], ["In", 0.7643, 0.7411, 0.0912], ["As", 0.1112, 0.3423, 0.052], ["As", 0.4052, 0.1422, 0.0479], ["As", 0.1393, 0.8825, 0.0421], ["As", 0.3661, 0.6056, 0.0427], ["As", 0.6394, 0.3991, 0.037], ["As", 0.8793, 0.1246, 0.0583], ["As", 0.6328, 0.8706, 0.052], ["As", 0.9029, 0.6389, 0.0383], ["In", 0.007, 0.1751, 0.9982], ["In", 0.2832, 0.0139, 0.0055], ["In", 0.047, 0.7532, 0.987], ["In", 0.2338, 0.4583, 0.0058], ["In", 0.5549, 0.2356, 0.9952], ["In", 0.7554, 0.0145, 0.0104], ["In", 0.5066, 0.7413, 0.0102], ["In", 0.7542, 0.5525, 0.9895], ["O", 0.301, 0.3265, 0.9747], ["O", 0.133, 0.6468, 0.4832], ["Si", 0.9882, 0.8978, 0.8009], ["Si", 0.0405, 0.7939, 0.5887], ["O", 0.9677, 0.2326, 0.6489], ["O", 0.4538, 0.5415, 0.7928], ["Si", 0.7879, 0.9131, 0.7082], ["O", 0.8833, 0.8681, 0.4811], ["O", 0.1795, 0.0921, 0.7646], ["Si", 0.7568, 0.4855, 0.6479], ["O", 0.35, 0.3992, 0.5027], ["O", 0.001, 0.4377, 0.9001], ["O", 0.1083, 0.6691, 0.7821], ["O", 0.307, 0.1862, 0.9116], ["O", 0.6146, 0.5879, 0.7418], ["O", 0.1142, 0.8953, 0.8164], ["O", 0.3176, 0.3097, 0.7452], ["O", 0.2232, 0.5093, 0.8991], ["O", 0.7015, 0.7219, 0.5182], ["O", 0.4805, 0.9052, 0.8332], ["O", 0.3058, 0.025, 0.8394], ["O", 0.0352, 0.5988, 0.6854], ["O", 0.1091, 0.2866, 0.5043], ["Si", 0.8125, 0.7584, 0.7733], ["Si", 0.0298, 0.9185, 0.7079], ["O", 0.327, 0.7429, 0.8473], ["O", 0.2453, 0.1751, 0.6924], ["O", 0.66, 0.7039, 0.9739], ["Si", 0.1952, 0.0744, 0.7168], ["Si", 0.7587, 0.0491, 0.5827], ["O", 0.3957, 0.9549, 0.5295], ["O", 0.3294, 0.3507, 0.6636], ["Hf", 0.1553, 0.4014, 0.8648], ["O", 0.6191, 0.5635, 0.9041], ["Si", 0.8939, 0.93, 0.5247], ["O", 0.1225, 0.8274, 0.6981], ["O", 0.6825, 0.1526, 0.5722], ["O", 0.5749, 0.5576, 0.5497], ["O", 0.8638, 0.1984, 0.7369], ["O", 0.4964, 0.4802, 0.6849], ["O", 0.0761, 0.038, 0.6971], ["Si", 0.0409, 0.3864, 0.9451], ["O", 0.762, 0.4531, 0.5473], ["O", 0.4897, 0.7557, 0.5298], ["Si", 0.6144, 0.9319, 0.6495], ["O", 0.4314, 0.5026, 0.8695], ["O", 0.6547, 0.5219, 0.8219], ["Si", 0.9592, 0.3589, 0.665], ["O", 0.4679, 0.1457, 0.558], ["Si", 0.0796, 0.3389, 0.5482], ["Si", 0.6901, 0.805, 0.9424], ["O", 0.4077, 0.6421, 0.9262], ["Hf", 0.2143, 0.7702, 0.8029], ["O", 0.0894, 0.0729, 0.6168], ["O", 0.1784, 0.7008, 0.9546], ["O", 0.1661, 0.4759, 0.7274], ["O", 0.686, 0.2144, 0.6814], ["O", 0.0608, 0.4698, 0.8231], ["Si", 0.5669, 0.2161, 0.5782], ["O", 0.6574, 0.1149, 0.9816], ["O", 0.058, 0.0956, 0.8617], ["Si", 0.9894, 0.1565, 0.6107], ["Hf", 0.2479, 0.6634, 0.906], ["O", 0.8908, 0.5355, 0.492], ["O", 0.1933, 0.3891, 0.5633], ["O", 0.174, 0.1416, 0.9739], ["O", 0.5821, 0.3369, 0.5579], ["O", 0.3949, 0.8584, 0.9036], ["O", 0.7315, 0.7661, 0.8994], ["O", 0.296, 0.041, 0.5933], ["O", 0.9554, 0.3011, 0.9622], ["Hf", 0.5579, 0.2415, 0.7886], ["O", 0.8782, 0.0939, 0.5978], ["O", 0.2368, 0.5583, 0.6571], ["O", 0.6919, 0.8617, 0.6807], ["O", 0.9252, 0.7771, 0.8047], ["O", 0.5031, 0.2411, 0.9369], ["O", 0.6768, 0.2648, 0.826], ["O", 0.5786, 0.8793, 0.9412], ["O", 0.1955, 0.2697, 0.8297], ["Si", 0.4029, 0.4557, 0.8256], ["Si", 0.9278, 0.305, 0.753], ["Si", 0.8026, 0.2917, 0.8338], ["O", 0.9852, 0.8394, 0.9389], ["O", 0.7886, 0.0405, 0.7013], ["O", 0.8847, 0.0046, 0.8987], ["O", 0.1363, 0.8706, 0.6089], ["O", 0.2731, 0.5746, 0.5385], ["Si", 0.2354, 0.2402, 0.948], ["Hf", 0.7064, 0.6452, 0.8593], ["O", 0.8277, 0.5089, 0.9372], ["O", 0.1472, 0.9857, 0.5453], ["Si", 0.3834, 0.8248, 0.5419], ["O", 0.911, 0.8733, 0.6884], ["O", 0.3958, 0.8609, 0.9847], ["O", 0.4759, 0.1046, 0.7989], ["O", 0.8612, 0.3442, 0.7934], ["O", 0.1279, 0.1003, 0.4584], ["O", 0.3526, 0.8105, 0.5884], ["O", 0.3277, 0.798, 0.6688], ["Si", 0.8705, 0.4754, 0.8942], ["O", 0.9567, 0.0414, 0.5087], ["O", 0.2778, 0.9733, 0.7082], ["O", 0.5272, 0.7065, 0.8643], ["O", 0.0917, 0.4812, 0.9715], ["Si", 0.1708, 0.9906, 0.5929], ["O", 0.4166, 0.0377, 0.9482], ["Si", 0.1342, 0.5119, 0.6819], ["Hf", 0.1899, 0.3759, 0.7713], ["Hf", 0.3813, 0.4966, 0.6424], ["O", 0.5187, 0.8526, 0.6343], ["O", 0.1392, 0.3083, 0.9219], ["Hf", 0.1041, 0.1167, 0.515], ["O", 0.0791, 0.4093, 0.6569], ["O", 0.8648, 0.1818, 0.8492], ["O", 0.7768, 0.8766, 0.7545], ["O", 0.0387, 0.2239, 0.5703], ["O", 0.4493, 0.336, 0.8188], ["O", 0.2839, 0.7944, 0.7503], ["Si", 0.4955, 0.5942, 0.8948], ["Si", 0.5621, 0.1749, 0.6696], ["O", 0.2794, 0.1465, 0.5214], ["O", 0.8639, 0.4126, 0.6373], ["O", 0.6566, 0.1531, 0.7534], ["O", 0.1251, 0.6913, 0.8611], ["Si", 0.1907, 0.6709, 0.5273], ["O", 0.0544, 0.287, 0.7641], ["O", 0.727, 0.7201, 0.8063], ["Si", 0.6425, 0.4539, 0.5675], ["O", 0.9271, 0.3796, 0.7119], ["Hf", 0.9126, 0.6901, 0.6764], ["O", 0.2699, 0.4612, 0.8192], ["O", 0.5592, 0.6152, 0.4749], ["O", 0.9624, 0.8615, 0.5573], ["Si", 0.9288, 0.0706, 0.8598], ["Si", 0.4377, 0.0337, 0.8362], ["O", 0.5598, 0.0414, 0.6683], ["Si", 0.359, 0.0737, 0.5511], ["Hf", 0.0165, 0.625, 0.8273], ["Si", 0.3409, 0.2668, 0.6995], ["O", 0.3891, 0.4437, 0.5845], ["O", 0.7801, 0.9734, 0.5433], ["O", 0.2764, 0.775, 0.5142], ["O", 0.9683, 0.7419, 0.6229], ["O", 0.1052, 0.703, 0.5611], ["O", 0.7922, 0.6114, 0.6515], ["O", 0.6599, 0.4673, 0.6152], ["O", 0.9285, 0.0308, 0.9757], ["O", 0.4398, 0.6483, 0.6293], ["O", 0.7834, 0.8926, 0.9591], ["Si", 0.8677, 0.4302, 0.52], ["O", 0.9792, 0.422, 0.5483], ["O", 0.483, 0.0911, 0.8772], ["Si", 0.3065, 0.4477, 0.5479], ["O", 0.6296, 0.1348, 0.4835], ["O", 0.856, 0.6886, 0.7358], ["O", 0.8112, 0.3785, 0.8705], ["O", 0.4668, 0.2155, 0.7005], ["Si", 0.4502, 0.9088, 0.9441], ["O", 0.8691, 0.5835, 0.863], ["Si", 0.411, 0.7738, 0.6316], ["Si", 0.584, 0.6629, 0.5194], ["Si", 0.4385, 0.8067, 0.8611], ["Si", 0.4344, 0.146, 0.9176], ["Si", 0.5822, 0.5215, 0.7828], ["Si", 0.257, 0.843, 0.706], ["Si", 0.5988, 0.4781, 0.7133], ["Hf", 0.1791, 0.11, 0.8231], ["O", 0.7091, 0.4448, 0.6907], ["O", 0.9967, 0.9235, 0.7541], ["O", 0.9129, 0.9877, 0.8217], ["O", 0.5862, 0.3995, 0.7557], ["O", 0.6971, 0.9705, 0.6141], ["O", 0.8552, 0.3173, 0.4954], ["Si", 0.7482, 0.1561, 0.7199], ["O", 0.5384, 0.2265, 0.6255], ["Si", 0.9046, 0.9416, 0.9411]]}, "structure_after_r2scan": {"lattice_angstrom": [[12.219, 0.0, 0.0], [0.0, 12.219, 0.0], [0.0, 0.0, 33.224]], "sites_fractional": [["In", 0.9807, 0.9951, 0.4465], ["In", 0.2533, 0.2527, 0.4703], ["In", 0.0119, 0.5237, 0.4537], ["In", 0.2358, 0.7366, 0.4476], ["In", 0.5345, 0.0267, 0.4534], ["In", 0.7352, 0.2317, 0.4639], ["In", 0.4608, 0.4717, 0.4631], ["In", 0.7665, 0.7356, 0.4665], ["As", 0.1294, 0.3728, 0.4174], ["As", 0.3732, 0.1312, 0.418], ["As", 0.1206, 0.8741, 0.4086], ["As", 0.3703, 0.6115, 0.4109], ["As", 0.6152, 0.3701, 0.4192], ["As", 0.8575, 0.1299, 0.4091], ["As", 0.629, 0.8611, 0.4183], ["As", 0.8712, 0.6304, 0.4096], ["In", 0.0007, 0.2511, 0.3691], ["In", 0.2543, 0.0064, 0.3684], ["In", 0.9966, 0.7475, 0.3642], ["In", 0.2407, 0.4921, 0.366], ["In", 0.4995, 0.2494, 0.3687], ["In", 0.7408, 0.9906, 0.3673], ["In", 0.5003, 0.7488, 0.3689], ["In", 0.7414, 0.4942, 0.3695], ["As", 0.125, 0.125, 0.3218], ["As", 0.375, 0.375, 0.3218], ["As", 0.125, 0.625, 0.3218], ["As", 0.375, 0.875, 0.3218], ["As", 0.625, 0.125, 0.3218], ["As", 0.875, 0.375, 0.3218], ["As", 0.625, 0.625, 0.3218], ["As", 0.875, 0.875, 0.3218], ["In", 0.0, 0.0, 0.2758], ["In", 0.25, 0.25, 0.2758], ["In", 0.0, 0.5, 0.2758], ["In", 0.25, 0.75, 0.2758], ["In", 0.5, 0.0, 0.2758], ["In", 0.75, 0.25, 0.2758], ["In", 0.5, 0.5, 0.2758], ["In", 0.75, 0.75, 0.2758], ["As", 0.125, 0.375, 0.2299], ["As", 0.375, 0.125, 0.2299], ["As", 0.125, 0.875, 0.2299], ["As", 0.375, 0.625, 0.2299], ["As", 0.625, 0.375, 0.2299], ["As", 0.875, 0.125, 0.2299], ["As", 0.625, 0.875, 0.2299], ["As", 0.875, 0.625, 0.2299], ["In", 0.0, 0.25, 0.1839], ["In", 0.25, 0.0, 0.1839], ["In", 0.0, 0.75, 0.1839], ["In", 0.25, 0.5, 0.1839], ["In", 0.5, 0.25, 0.1839], ["In", 0.75, 0.0, 0.1839], ["In", 0.5, 0.75, 0.1839], ["In", 0.75, 0.5, 0.1839], ["As", 0.125, 0.125, 0.1379], ["As", 0.375, 0.375, 0.1379], ["As", 0.125, 0.625, 0.1379], ["As", 0.375, 0.875, 0.1379], ["As", 0.625, 0.125, 0.1379], ["As", 0.875, 0.375, 0.1379], ["As", 0.625, 0.625, 0.1379], ["As", 0.875, 0.875, 0.1379], ["In", 0.01, 0.9899, 0.0942], ["In", 0.2541, 0.2479, 0.0926], ["In", 0.0013, 0.4965, 0.0897], ["In", 0.2523, 0.7464, 0.0899], ["In", 0.5008, 0.0001, 0.0929], ["In", 0.742, 0.266, 0.0912], ["In", 0.4993, 0.4974, 0.0895], ["In", 0.7615, 0.7423, 0.0908], ["As", 0.1012, 0.3392, 0.0516], ["As", 0.3996, 0.1431, 0.0471], ["As", 0.1337, 0.8786, 0.0421], ["As", 0.3585, 0.6026, 0.0414], ["As", 0.634, 0.3947, 0.0368], ["As", 0.8752, 0.1227, 0.0595], ["As", 0.6273, 0.8694, 0.0515], ["As", 0.8958, 0.6357, 0.0381], ["In", 0.9979, 0.1676, 0.9982], ["In", 0.2772, 0.0099, 0.0069], ["In", 0.0372, 0.7481, 0.9876], ["In", 0.2188, 0.459, 0.0037], ["In", 0.549, 0.2317, 0.9938], ["In", 0.7509, 0.0116, 0.011], ["In", 0.4986, 0.7403, 0.0103], ["In", 0.7458, 0.5457, 0.9899], ["O", 0.288, 0.3242, 0.9751], ["O", 0.1275, 0.638, 0.4839], ["Si", 0.9695, 0.8846, 0.8011], ["Si", 0.0329, 0.7841, 0.5898], ["O", 0.9618, 0.2176, 0.6518], ["O", 0.4363, 0.5311, 0.7919], ["Si", 0.7708, 0.9002, 0.7081], ["O", 0.8774, 0.8609, 0.4831], ["O", 0.1653, 0.0786, 0.7645], ["Si", 0.7488, 0.4703, 0.6492], ["O", 0.3401, 0.3891, 0.505], ["O", 0.9843, 0.4247, 0.8997], ["O", 0.0927, 0.6575, 0.7816], ["O", 0.297, 0.1824, 0.913], ["O", 0.6004, 0.5763, 0.7421], ["O", 0.0959, 0.8824, 0.8163], ["O", 0.3038, 0.2942, 0.7472], ["O", 0.2078, 0.4963, 0.9005], ["O", 0.6953, 0.7126, 0.5205], ["O", 0.462, 0.9, 0.8328], ["O", 0.2871, 0.0178, 0.8417], ["O", 0.0235, 0.586, 0.6882], ["O", 0.1012, 0.2789, 0.507], ["Si", 0.7953, 0.7455, 0.7729], ["Si", 0.0122, 0.9076, 0.7085], ["O", 0.3078, 0.7399, 0.8495], ["O", 0.2287, 0.1648, 0.6931], ["O", 0.6525, 0.6963, 0.9751], ["Si", 0.1786, 0.0626, 0.7166], ["Si", 0.7503, 0.0394, 0.5846], ["O", 0.3883, 0.9434, 0.5317], ["O", 0.3137, 0.3421, 0.6663], ["Hf", 0.1399, 0.3897, 0.8654], ["O", 0.6012, 0.5577, 0.9042], ["Si", 0.8876, 0.9229, 0.5264], ["O", 0.1052, 0.8161, 0.6996], ["O", 0.6761, 0.1454, 0.5755], ["O", 0.5682, 0.5496, 0.5532], ["O", 0.8475, 0.1846, 0.738], ["O", 0.488, 0.4644, 0.6848], ["O", 0.0584, 0.027, 0.6977], ["Si", 0.0241, 0.3778, 0.9452], ["O", 0.7539, 0.4455, 0.5488], ["O", 0.4835, 0.7458, 0.5324], ["Si", 0.5996, 0.9214, 0.6493], ["O", 0.4127, 0.5002, 0.8689], ["O", 0.635, 0.5124, 0.8227], ["Si", 0.9506, 0.3442, 0.6668], ["O", 0.463, 0.1322, 0.5593], ["Si", 0.0704, 0.3295, 0.5509], ["Si", 0.6807, 0.796, 0.9429], ["O", 0.3904, 0.6375, 0.9259], ["Hf", 0.197, 0.7586, 0.8031], ["O", 0.0826, 0.0608, 0.6179], ["O", 0.1663, 0.6893, 0.9552], ["O", 0.1522, 0.4603, 0.7292], ["O", 0.6695, 0.2038, 0.6833], ["O", 0.0462, 0.4555, 0.8227], ["Si", 0.5588, 0.2067, 0.5793], ["O", 0.6491, 0.1079, 0.9818], ["O", 0.0386, 0.0833, 0.8611], ["Si", 0.9819, 0.1439, 0.6128], ["Hf", 0.2301, 0.6511, 0.9054], ["O", 0.8841, 0.5189, 0.4926], ["O", 0.1843, 0.379, 0.5663], ["O", 0.1657, 0.1367, 0.9756], ["O", 0.5737, 0.327, 0.5586], ["O", 0.3868, 0.8577, 0.9044], ["O", 0.7193, 0.7562, 0.8997], ["O", 0.2897, 0.0292, 0.5954], ["O", 0.9393, 0.2937, 0.9638], ["Hf", 0.5396, 0.2317, 0.788], ["O", 0.8697, 0.081, 0.601], ["O", 0.2264, 0.5482, 0.6601], ["O", 0.6743, 0.8495, 0.6809], ["O", 0.9083, 0.7634, 0.8043], ["O", 0.4962, 0.2381, 0.9358], ["O", 0.6571, 0.2534, 0.8262], ["O", 0.5688, 0.8698, 0.9435], ["O", 0.1795, 0.2562, 0.8313], ["Si", 0.3873, 0.447, 0.8257], ["Si", 0.9131, 0.2896, 0.7543], ["Si", 0.7834, 0.2787, 0.8338], ["O", 0.9779, 0.8347, 0.9393], ["O", 0.7709, 0.0277, 0.7021], ["O", 0.8677, 0.9966, 0.8998], ["O", 0.1291, 0.8594, 0.6105], ["O", 0.2629, 0.5641, 0.5406], ["Si", 0.2241, 0.2355, 0.9489], ["Hf", 0.6911, 0.6355, 0.8594], ["O", 0.8121, 0.4991, 0.9364], ["O", 0.1419, 0.9742, 0.5464], ["Si", 0.3756, 0.8133, 0.5435], ["O", 0.8943, 0.8614, 0.6888], ["O", 0.3861, 0.8616, 0.9856], ["O", 0.4515, 0.0982, 0.7979], ["O", 0.8441, 0.3312, 0.7939], ["O", 0.1249, 0.0972, 0.461], ["O", 0.3393, 0.7954, 0.5894], ["O", 0.3125, 0.7856, 0.6698], ["Si", 0.854, 0.4628, 0.8936], ["O", 0.9523, 0.0338, 0.511], ["O", 0.2607, 0.962, 0.7074], ["O", 0.5101, 0.702, 0.8641], ["O", 0.0721, 0.4752, 0.9711], ["Si", 0.1645, 0.9787, 0.5941], ["O", 0.4139, 0.0366, 0.9485], ["Si", 0.1229, 0.4997, 0.6837], ["Hf", 0.1742, 0.3601, 0.7728], ["Hf", 0.3697, 0.4852, 0.644], ["O", 0.5029, 0.8434, 0.6344], ["O", 0.1238, 0.2989, 0.9233], ["Hf", 0.0997, 0.1089, 0.5176], ["O", 0.0686, 0.398, 0.6583], ["O", 0.8443, 0.1678, 0.8488], ["O", 0.7593, 0.8637, 0.7544], ["O", 0.0298, 0.214, 0.5729], ["O", 0.4368, 0.3282, 0.8205], ["O", 0.2673, 0.7857, 0.7511], ["Si", 0.4783, 0.5903, 0.8944], ["Si", 0.5468, 0.1642, 0.67], ["O", 0.2734, 0.1369, 0.5241], ["O", 0.8539, 0.3947, 0.6391], ["O", 0.6406, 0.1395, 0.7549], ["O", 0.1067, 0.6753, 0.8605], ["Si", 0.1831, 0.6616, 0.5282], ["O", 0.0385, 0.2686, 0.7669], ["O", 0.7096, 0.7089, 0.8062], ["Si", 0.6349, 0.4434, 0.5691], ["O", 0.918, 0.3652, 0.7137], ["Hf", 0.9033, 0.6779, 0.6768], ["O", 0.2542, 0.4481, 0.8199], ["O", 0.5525, 0.6039, 0.478], ["O", 0.9535, 0.8547, 0.5599], ["Si", 0.9094, 0.0579, 0.8596], ["Si", 0.4185, 0.0281, 0.836], ["O", 0.5456, 0.0309, 0.6684], ["Si", 0.3525, 0.0621, 0.553], ["Hf", 0.9998, 0.61, 0.8259], ["Si", 0.3256, 0.2546, 0.7008], ["O", 0.3797, 0.4333, 0.5864], ["O", 0.7731, 0.9667, 0.5446], ["O", 0.2703, 0.7642, 0.5155], ["O", 0.9622, 0.7306, 0.6243], ["O", 0.0962, 0.6943, 0.5615], ["O", 0.7859, 0.5959, 0.652], ["O", 0.6517, 0.4509, 0.617], ["O", 0.9172, 0.0227, 0.9764], ["O", 0.4289, 0.637, 0.6324], ["O", 0.7745, 0.8816, 0.96], ["Si", 0.8606, 0.4178, 0.5224], ["O", 0.9703, 0.4127, 0.5517], ["O", 0.4685, 0.0878, 0.8759], ["Si", 0.2965, 0.4372, 0.5498], ["O", 0.6234, 0.1273, 0.4863], ["O", 0.8406, 0.6757, 0.7359], ["O", 0.7938, 0.365, 0.8709], ["O", 0.4513, 0.2026, 0.7014], ["Si", 0.4421, 0.9069, 0.9447], ["O", 0.8523, 0.5698, 0.8621], ["Si", 0.397, 0.7621, 0.6328], ["Si", 0.5779, 0.6533, 0.522], ["Si", 0.4216, 0.8027, 0.8616], ["Si", 0.4254, 0.1433, 0.917], ["Si", 0.5653, 0.5109, 0.7828], ["Si", 0.2404, 0.8316, 0.7062], ["Si", 0.589, 0.4658, 0.7136], ["Hf", 0.1603, 0.0977, 0.8229], ["O", 0.7019, 0.4337, 0.6928], ["O", 0.977, 0.9144, 0.7546], ["O", 0.8924, 0.9708, 0.823], ["O", 0.5718, 0.3885, 0.7562], ["O", 0.6853, 0.9594, 0.6148], ["O", 0.8477, 0.301, 0.5006], ["Si", 0.7315, 0.143, 0.7211], ["O", 0.5251, 0.2183, 0.6263], ["Si", 0.8928, 0.9334, 0.9415]]}, "definitions": "The barrier for holes is the channel's valence edge less the insulator's, and that for electrons is the insulator's conduction edge less the channel's. By our own rule, the glass's valence edge passes over one filled level for every 20 anions, which in oxides usually puts it 0.2 to 0.7 eV under the highest, and with nitrogen can put it further. Its conduction edge passes over up to as many empty levels that are spread over fewer than ten atoms.", "run_times": ["r²SCAN and HSE06 on the channel's crystal in our DFT code (8 atoms): 52 s on 16 vCPUs (AMD EPYC).", "melt, quench and vibrations of the glass with PET-MAD, 6 runs (105 atoms): 878 to 936 s each on 4 vCPUs (Intel Xeon).", "r²SCAN relaxation of the glass in our DFT code, 6 runs (105 atoms): 92 to 231 s each on 16 vCPUs (AMD EPYC, Intel Xeon).", "levels of the glass in our DFT code, once with HSE06 and twice with dielectric-dependent PBE0, 6 runs (105 atoms): 227 to 608 s each on 16 vCPUs (AMD EPYC, Intel Xeon).", "melt and quench of the insulator on the channel with PET-MAD, 10 runs (265 atoms): 1,218 to 4,780 s each on 16 vCPUs (AMD EPYC).", "r²SCAN relaxation of the stack in our DFT code, 10 runs (265 atoms): 267 to 689 s each on 16 vCPUs (AMD EPYC, Intel Xeon)."]}